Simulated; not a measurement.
{"material": "amorphous SiO₂/largely crystalline HfO₂ with an oxide layer of 50% Be and 50% In", "family": "dipole layers between amorphous silica and largely crystalline hafnia", "design": {"dopant": "Be", "codopant": "In", "share": 50}, "added_cations_1e14_per_cm2": {"Be": 3.63, "In": 3.63}, "method": "Learned potentials made this structure. NEP89 quenched the two films, and PET-MAD relaxed them, and then, with every mass set to 25 u, melted the middle of the stack at 5000 K, held it at 3200 K for 4.5 ps, cooled it to 1400 K in 9 ps and then to 100 K, and relaxed it. r²SCAN at 500 eV (PAW, Γ point, dipole correction) then relaxed it for up to 12 steps, towards 0.12 eV/Å. Atoms tagged 0 stayed where the potentials put them, and those tagged 2 moved as one body. The undoped stacks' and crystalline oxides' values were calculated beforehand in the DFT code, with the same PAW files. A threshold shift is the vacuum step of a blank, which is the same stack with a layer of HfO₂, less this stack's.", "check_against_measurements": "This method missed its check: for six elements, differences between mean shifts were 0.32 V off, where 0.25 was allowed and predicting no change gives 0.44. That supports a large change's direction, and not its size. The other quantities are unchecked. No measured shift was compared for Be. No measured shift was compared for In.", "limits": "There is no silicon channel, gate metal or fixed charge, and the layer was put at the interface by hand. The potentials have no explicit long-range electrostatics. PET-MAD's energies favour large dipoles more than r²SCAN's do, so it probably exaggerates differences between layers. The slab's free faces can set its gap. The melt's height is fixed by an assumed volume for each oxide, which the added thickness mostly repeats.", "note": "This is one small glass. Its step scatters from glass to glass by 0.6 to 1.2 V, depending on the layer, so only the mean of many is a prediction. A state's shares are as the DFT code divides it among the atoms, and another division would give other shares.", "zero_of_the_shifts": "The blank only adds HfO₂ to HfO₂, which should shift nothing, yet its vacuum step lies 0.26 ± 0.05 V from that of the stack with no layer, for an unknown cause. So the zero of these shifts is unsure by about that much, and those from the blank were mostly more negative than the measured ones. This layer's mean shift is negative from the blank and positive from the stack with no layer, so the calculation doesn't show which way it moves a threshold.", "threshold_shift_of_all_cells_V": {"mean": -0.078, "standard_error": 0.077, "cells": 125, "mean_from_the_stack_with_no_layer": 0.182}, "r2SCAN": {"vacuum_step_hafnia_less_silica_eV": -1.604, "slab_gap_eV": 3.059, "highest_filled_state_shares": {"O": 0.96, "Si": 0.02, "Hf": 0.01, "Be": 0.0, "In": 0.0}, "lowest_empty_state_shares": {"O": 0.49, "Si": 0.04, "Hf": 0.01, "Be": 0.03, "In": 0.43}, "threshold_shift_V": 0.011, "largest_force_left_eV_per_angstrom": 0.108, "dopants": {"Be": {"effective_coordination_number": 3.54, "oxygen_bond_angstrom": 1.613, "share_of_its_oxygens_on_Si": 0.27, "share_of_its_oxygens_on_Hf": 0.64}, "In": {"effective_coordination_number": 4.1, "oxygen_bond_angstrom": 2.103, "share_of_its_oxygens_on_Si": 0.5, "share_of_its_oxygens_on_Hf": 0.43}}, "Si_O_Si_bridges": 39, "oxygens_on_one_Si": 18, "O_O_bonds": 0}, "structure_from_the_learned_potentials": {"cell_angstrom": [10.5, 10.5, 28.0], "elements": "O O O Si O Si O Si O O O Si Si O Si O Si O O Si O O O Si Si O O O Si Si O Si O Si O Si O Si O Si O O Si O Si O O O O Si O O O O O O O O O O Si O Si O Si O O O O O Si O O O O O Hf O Hf Hf Hf Hf O O O O Hf O O Hf O O Hf O O Hf O O Hf O O O Hf O O O O Hf O Hf Hf O O O Hf O Hf O Hf O Hf O O Hf O O O O O O O O O O Hf Hf O Hf O Hf O O Hf O O O Be O Be O In In O Be Be O In In O O O O", "tags": "000101100101110000010110110111000110101010011011010010101100001101010001111121112211212122222212221121112121221222111212111222212112112122122112111111111111111111", "positions_angstrom": [[5.747, 2.725, 7.5], [1.735, 3.892, 5.531], [0.318, 4.396, 7.678], [6.392, 2.883, 8.975], [6.294, 5.914, 7.36], [4.546, 4.297, 14.197], [1.442, 3.388, 12.756], [0.259, 4.372, 6.051], [9.318, 0.576, 5.27], [9.182, 7.036, 11.382], [5.131, 6.697, 5.264], [9.643, 9.926, 10.613], [1.03, 4.915, 9.105], [4.486, 7.318, 16.416], [8.843, 1.992, 5.93], [10.344, 5.91, 5.647], [7.461, 5.685, 8.462], [9.013, 8.357, 5.91], [1.593, 8.544, 7.634], [6.598, 10.327, 10.217], [6.5, 4.325, 5.309], [5.655, 9.107, 9.521], [9.909, 9.98, 12.18], [5.953, 2.95, 5.911], [1.405, 8.086, 9.187], [7.577, 4.78, 11.853], [3.918, 0.04, 8.496], [0.202, 4.278, 10.374], [10.461, 6.841, 12.367], [4.186, 8.964, 8.809], [9.634, 3.344, 5.44], [9.035, 6.769, 6.112], [1.346, 0.962, 8.302], [5.644, 2.002, 15.855], [4.53, 3.941, 12.583], [6.416, 5.857, 5.731], [0.251, 8.928, 9.937], [2.049, 9.017, 6.151], [6.753, 1.347, 9.539], [10.226, 0.905, 8.333], [7.151, 6.452, 9.853], [4.352, 7.884, 7.603], [3.193, 3.701, 6.259], [0.976, 6.538, 9.092], [7.722, 6.288, 11.389], [0.735, 9.336, 5.294], [2.948, 8.429, 9.747], [5.589, 3.166, 14.716], [9.304, 1.963, 7.499], [8.853, 2.457, 13.736], [8.743, 6.346, 7.684], [9.842, 10.011, 7.606], [1.439, 7.033, 11.772], [4.4, 3.028, 5.346], [8.055, 9.616, 10.294], [3.531, 5.275, 6.74], [5.438, 3.439, 10.188], [2.582, 4.515, 9.386], [7.236, 1.981, 5.595], [2.794, 10.474, 6.259], [9.833, 9.723, 6.006], [7.792, 6.409, 5.156], [0.138, 3.944, 11.974], [10.432, 7.726, 13.745], [3.943, 6.858, 6.367], [9.84, 0.881, 9.889], [7.516, 4.09, 8.779], [6.812, 7.142, 12.441], [2.828, 7.73, 5.553], [3.059, 2.506, 7.382], [2.815, 0.906, 7.611], [9.46, 2.893, 12.273], [1.094, 2.313, 16.745], [3.114, 4.209, 14.91], [3.855, 5.092, 18.153], [4.313, 2.289, 16.774], [0.414, 5.591, 22.413], [4.034, 6.804, 11.788], [1.108, 7.048, 15.365], [0.542, 1.819, 18.624], [2.165, 8.255, 21.309], [7.413, 5.592, 22.413], [0.451, 5.127, 15.503], [8.426, 9.362, 14.905], [7.415, 6.844, 20.83], [5.891, 0.227, 18.698], [9.164, 8.255, 21.312], [9.736, 7.389, 16.401], [7.412, 4.12, 21.026], [5.661, 3.004, 21.316], [0.413, 9.37, 21.026], [9.162, 4.444, 22.841], [7.415, 0.339, 22.419], [7.412, 1.593, 20.838], [5.612, 0.481, 15.336], [0.414, 0.338, 22.42], [5.668, 9.692, 22.841], [2.164, 4.442, 22.843], [2.123, 0.4, 16.395], [1.948, 3.206, 19.254], [7.416, 9.373, 21.022], [9.129, 2.386, 19.007], [7.441, 7.229, 18.562], [8.693, 3.698, 14.793], [5.658, 1.636, 22.792], [2.796, 7.062, 14.177], [2.162, 6.884, 22.781], [4.002, 10.173, 18.987], [5.663, 6.887, 22.783], [3.912, 5.591, 22.412], [3.664, 7.013, 18.194], [3.91, 4.118, 21.023], [9.162, 9.69, 22.844], [9.165, 1.634, 22.792], [1.471, 3.112, 14.768], [9.101, 8.145, 19.165], [5.564, 9.139, 16.029], [2.161, 1.632, 22.794], [10.06, 9.894, 14.142], [5.661, 4.446, 22.837], [8.895, 5.358, 15.867], [5.459, 7.95, 19.063], [5.357, 8.207, 14.252], [2.161, 3.001, 21.318], [0.413, 6.843, 20.828], [3.914, 6.844, 20.828], [2.166, 9.689, 22.839], [7.946, 5.579, 17.649], [9.166, 6.885, 22.785], [1.823, 7.124, 17.251], [9.981, 1.458, 14.395], [0.413, 1.591, 20.836], [2.719, 1.024, 18.46], [2.496, 8.571, 19.192], [9.162, 3.003, 21.317], [3.792, 3.189, 18.447], [3.91, 1.592, 20.836], [5.666, 8.255, 21.309], [7.194, 8.365, 16.92], [3.916, 0.339, 22.419], [3.918, 9.371, 21.025], [6.975, 2.193, 16.772], [7.152, 1.776, 18.669], [0.414, 4.118, 21.026], [1.129, 9.375, 15.454], [7.769, 6.666, 14.91], [2.702, 6.998, 12.604], [5.678, 2.996, 19.214], [4.281, 6.992, 14.841], [0.453, 10.46, 17.847], [5.283, 8.476, 12.104], [0.394, 8.398, 18.161], [10.287, 5.299, 12.815], [6.496, 6.758, 13.997], [8.353, 8.044, 15.717], [7.437, 1.817, 13.291], [6.445, 3.104, 12.114], [3.915, 4.907, 10.817], [5.223, 5.758, 14.372], [5.829, 10.39, 11.65], [3.81, 9.728, 16.998], [2.395, 1.37, 14.736]]}, "structure_after_r2SCAN": {"cell_angstrom": [10.5, 10.5, 28.0], "elements": "O O O Si O Si O Si O O O Si Si O Si O Si O O Si O O O Si Si O O O Si Si O Si O Si O Si O Si O Si O O Si O Si O O O O Si O O O O O O O O O O Si O Si O Si O O O O O Si O O O O O Hf O Hf Hf Hf Hf O O O O Hf O O Hf O O Hf O O Hf O O Hf O O O Hf O O O O Hf O Hf Hf O O O Hf O Hf O Hf O Hf O O Hf O O O O O O O O O O Hf Hf O Hf O Hf O O Hf O O O Be O Be O In In O Be Be O In In O O O O", "tags": "000101100101110000010110110111000110101010011011010010101100001101010001111121112211212122222212221121112121221222111212111222212112112122122112111111111111111111", "positions_angstrom": [[5.747, 2.725, 7.5], [1.735, 3.892, 5.531], [0.318, 4.396, 7.678], [6.399, 2.88, 8.968], [6.294, 5.914, 7.36], [4.494, 4.281, 14.13], [1.402, 3.356, 12.691], [0.259, 4.372, 6.051], [9.318, 0.576, 5.27], [9.149, 6.993, 11.324], [5.131, 6.697, 5.264], [9.622, 9.911, 10.578], [1.023, 4.915, 9.09], [4.431, 7.289, 16.336], [8.843, 1.992, 5.93], [10.344, 5.91, 5.647], [7.461, 5.685, 8.462], [9.013, 8.357, 5.91], [1.593, 8.544, 7.634], [6.593, 10.325, 10.188], [6.5, 4.325, 5.309], [5.648, 9.1, 9.502], [9.866, 9.965, 12.142], [5.953, 2.95, 5.911], [1.403, 8.082, 9.183], [7.519, 4.766, 11.848], [3.918, 0.04, 8.496], [0.164, 4.285, 10.336], [10.427, 6.8, 12.306], [4.177, 8.966, 8.8], [9.634, 3.344, 5.44], [9.035, 6.769, 6.112], [1.346, 0.962, 8.302], [5.576, 1.959, 15.748], [4.469, 3.932, 12.522], [6.416, 5.857, 5.731], [0.239, 8.914, 9.923], [2.049, 9.017, 6.151], [6.759, 1.343, 9.515], [10.226, 0.905, 8.333], [7.103, 6.444, 9.837], [4.352, 7.884, 7.603], [3.193, 3.701, 6.259], [0.981, 6.535, 9.061], [7.679, 6.269, 11.366], [0.735, 9.336, 5.294], [2.939, 8.44, 9.743], [5.536, 3.13, 14.615], [9.304, 1.963, 7.499], [8.822, 2.41, 13.678], [8.743, 6.346, 7.684], [9.842, 10.011, 7.606], [1.404, 6.993, 11.714], [4.4, 3.028, 5.346], [8.044, 9.605, 10.239], [3.531, 5.275, 6.74], [5.425, 3.43, 10.162], [2.566, 4.491, 9.362], [7.236, 1.981, 5.595], [2.794, 10.474, 6.259], [9.833, 9.723, 6.006], [7.792, 6.409, 5.156], [0.097, 3.917, 11.921], [10.38, 7.695, 13.675], [3.943, 6.858, 6.367], [9.837, 0.875, 9.884], [7.516, 4.09, 8.779], [6.78, 7.149, 12.399], [2.828, 7.73, 5.553], [3.059, 2.506, 7.382], [2.815, 0.906, 7.611], [9.414, 2.871, 12.218], [1.022, 2.285, 16.636], [3.07, 4.187, 14.851], [3.776, 5.05, 18.057], [4.253, 2.256, 16.67], [0.319, 5.541, 22.289], [4.013, 6.806, 11.71], [1.084, 7.011, 15.272], [0.455, 1.779, 18.507], [2.07, 8.205, 21.184], [7.318, 5.542, 22.289], [0.422, 5.107, 15.426], [8.338, 9.314, 14.836], [7.32, 6.794, 20.705], [5.815, 0.181, 18.565], [9.068, 8.205, 21.187], [9.688, 7.358, 16.303], [7.317, 4.07, 20.901], [5.566, 2.954, 21.191], [0.318, 9.32, 20.901], [9.067, 4.394, 22.716], [7.32, 0.289, 22.295], [7.316, 1.543, 20.713], [5.53, 0.442, 15.229], [0.319, 0.288, 22.295], [5.573, 9.642, 22.716], [2.069, 4.392, 22.718], [2.069, 0.364, 16.293], [1.864, 3.156, 19.14], [7.321, 9.322, 20.898], [9.044, 2.351, 18.893], [7.36, 7.175, 18.469], [8.675, 3.649, 14.736], [5.564, 1.586, 22.667], [2.769, 7.045, 14.092], [2.067, 6.834, 22.656], [3.924, 10.135, 18.871], [5.568, 6.837, 22.659], [3.817, 5.541, 22.287], [3.592, 6.969, 18.099], [3.815, 4.068, 20.899], [9.066, 9.64, 22.719], [9.07, 1.584, 22.667], [1.431, 3.08, 14.695], [9.013, 8.111, 19.046], [5.52, 9.108, 15.937], [2.066, 1.582, 22.67], [9.981, 9.838, 14.092], [5.566, 4.396, 22.713], [8.863, 5.324, 15.794], [5.37, 7.917, 18.954], [5.298, 8.18, 14.178], [2.066, 2.951, 21.194], [0.318, 6.793, 20.704], [3.819, 6.794, 20.704], [2.071, 9.639, 22.714], [7.895, 5.538, 17.564], [9.071, 6.835, 22.661], [1.754, 7.058, 17.163], [9.939, 1.403, 14.333], [0.318, 1.541, 20.712], [2.641, 0.99, 18.343], [2.404, 8.534, 19.075], [9.066, 2.953, 21.193], [3.71, 3.148, 18.336], [3.816, 1.542, 20.712], [5.571, 8.205, 21.185], [7.138, 8.308, 16.835], [3.821, 0.289, 22.294], [3.823, 9.321, 20.9], [6.913, 2.141, 16.655], [7.073, 1.731, 18.55], [0.318, 4.068, 20.902], [1.074, 9.336, 15.374], [7.722, 6.617, 14.839], [2.686, 6.984, 12.519], [5.6, 2.953, 19.092], [4.242, 6.976, 14.762], [0.38, 10.422, 17.747], [5.256, 8.483, 12.049], [0.313, 8.36, 18.039], [10.248, 5.266, 12.771], [6.454, 6.72, 13.927], [8.293, 7.989, 15.642], [7.407, 1.766, 13.236], [6.397, 3.075, 12.099], [3.916, 4.903, 10.765], [5.185, 5.733, 14.312], [5.826, 10.397, 11.617], [3.743, 9.696, 16.887], [2.357, 1.345, 14.646]]}, "run_times": ["melt and quench of 2 cells with the learned potential PET-MAD, 64 runs (162 atoms): 2,107 to 5,176 s each on 4 vCPUs (AMD EPYC, Intel Xeon).", "r²SCAN relaxation, 128 runs (162 atoms): 114 to 849 s each on 16 vCPUs (AMD EPYC, Intel Xeon).", "HSE06 single point, 4 runs (162 atoms): 663 to 802 s each on 16 vCPUs (Intel Xeon)."]}